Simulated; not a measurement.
{"formula": "Ca6Ga5", "space_group": "Immm", "property": "orbital make-up of the electronic states", "method": {"name": "r²SCAN, with Löwdin's projections of the states", "program": "our DFT code", "known_error": "In our tests on 61 crystals, our DFT code and VASP agreed within 0.05 eV on a centre and 1 point on a share nine times in ten, but another choice of orbitals often changes a share by 10 to 60% of itself, and typically moves a centre by 0.1 eV, or by 0.3 for an early metal's d and 0.7 for a metal's p."}, "notes": ["Our DFT code projects the states on free atoms' orbitals, made orthogonal by Löwdin's method, and our own script averages over energy, so counts and shares are approximate.", "A shell's centre is the mean energy of the middle 80% of its filled states, over all its element's atoms, and its marks are the means around their 10% and 90% points. Its count includes its share of the bonds, so a formally empty shell has one too.", "Energies are from the Fermi level, and states are counted down to −17 eV. A shell may have gaps between its marks, so its centre is a mean and needn't be a level. Weight in a distant band can pull a mark far out, and the centre too.", "Densities of states are of both spins, and are converged to about 5%, except beside narrow peaks and in dips. Those at the Fermi level are averaged over about 0.1 eV, so beside a steep edge they take in its tail.", "The rest of the states lies in shells that aren't named, such as most elements' outer s, or in no orbital, as between the atoms. Most metals' empty p shells aren't projected on, so their neighbours' counts and shares take in part of that weight.", "The empty d shell of Ca is projected on for the shares, and not for the counts.", "The d shell of Ca is wide enough to take in part of the neighbours' states, so its weight at the Fermi level can be too high."], "values": {"filled_shells": {"Ga 4s": {"electrons_per_atom": 1.6, "centre_eV": -5.77, "lower_mark_eV": -7.0, "upper_mark_eV": -3.1}, "Ga 4p": {"electrons_per_atom": 2.9, "centre_eV": -1.29, "lower_mark_eV": -3.6, "upper_mark_eV": -0.2}}, "states_at_the_fermi_level_per_eV_per_atom": 0.6, "mean_states_per_eV_per_atom_in_ranges_from_the_fermi_level": {"−1.5 to 0 eV": 0.69, "−0.3 to 0 eV": 0.69, "0 to 0.3 eV": 0.42, "0 to 1.5 eV": 0.46}, "shares_at_the_fermi_level_percent": {"Ga 4p": 58, "Ca 3d": 33, "Ga 4s": 3, "the rest": 5}, "states_at_the_fermi_level_per_eV_per_atom_of_its_element": {"Ca 3d": 0.37, "Ga 4s": 0.046, "Ga 4p": 0.76}}, "structure": {"cell": {"a": 5.124, "b": 7.347, "c": 15.439}, "sites": [["Ca", "4g", 0, 0.2486, 0], ["Ca", "8l", 0, 0.2495, 0.3364], ["Ga", "2b", 0, 0.5, 0.5], ["Ga", "4i", 0, 0, 0.1719], ["Ga", "4j", 0.5, 0, 0.3284]], "relaxed_in": "r²SCAN", "starting_structure": "a calculated one from the Alexandria database"}, "ground_state": {"method": "r²SCAN", "program": "our DFT code", "energy_above_hull_meV_per_atom": 78, "magnetic_order": "none"}, "notes_on_the_results": {"notes": ["Within 1.5 eV of the Fermi level the density of states, per eV and atom and averaged over about 0.1 eV, is highest (0.80) at −1.25 eV. It stays above half of that from −1.88 to +0.13 eV, which reaches beyond those 1.5 eV. Within 1.5 eV of the Fermi level it is lowest (0.35) at +0.35 eV."]}, "run_times": {"this_property": ["Our DFT code, r²SCAN single point with density of states, 2 runs (11 atoms, 7×7×7 k-mesh, 14×14×14 k-mesh for the density of states): 61 to 69 s each on 16 vCPUs (AMD EPYC).", "Of these, the runs added for the analysis of the shells (methods run: r²SCAN) used 18 vCPU-minutes.", "Of these, the runs added for the analysis of the Fermi level (methods run: r²SCAN) used 16 vCPU-minutes.", "A calculation may also rest on runs that weren't added for it."]}}